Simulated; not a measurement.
{"formula": "NaCa2AcO4", "space_group": "I4/mmm", "property": "refractive index and optical absorption", "method": {"name": "r²SCAN with spin–orbit coupling, by independent particles, with the shift that would give HSE06's gap without the coupling, and without excitons, local fields or phonons", "program": "dft", "known_error": "In our tests it missed 15 measured gaps of compounds of Tl, Pb or Bi by 0.4 eV on average, mostly too low, and eight refractive indices were 4% too high."}, "notes": ["Each transition is smeared by 0.1 eV, which limits how well an onset is placed.", "The remaining notes are on the crystal's structure and ground state.", "The gap in r²SCAN is typically 20 to 30% too narrow, by our tests.", "With spin–orbit coupling a gap in r²SCAN is usually too narrow, so it needn't be nearer the real one than the gap without."], "values": {"refractive_index_at_long_wavelengths": 1.84, "electronic_permittivity": 3.39, "refractive_index_at_589_nm": 1.87, "refractive_index_at_589_nm_by_polarisation": {"across c": 1.87, "along c": 1.88}, "birefringence_at_long_wavelengths": 0.006, "birefringence_at_589_nm": 0.007, "abbe_number": 40, "onset_of_direct_absorption_at_1_per_μm_eV": 5.17, "onset_above_band_gap_eV": 1.18, "onset_of_direct_absorption_at_10_per_μm_eV": 5.96, "direct_absorption_at_589_nm_per_μm": 0, "efficiency_of_an_ideal_solar_cell_0.5_μm_thick_by_direct_absorption_percent": 0.0}, "structure": {"cell": {"a": 4.944, "c": 10.078}, "sites": [["Na", "2a", 0, 0, 0], ["Ca", "4d", 0, 0.5, 0.25], ["Ac", "2b", 0, 0, 0.5], ["O", "4c", 0, 0.5, 0], ["O", "4e", 0, 0, 0.252]], "relaxed_in": "r²SCAN", "starting_structure": "a calculated one from the Alexandria database"}, "ground_state": {"method": "r²SCAN", "program": "dft", "energy_above_hull_meV_per_atom": 73, "magnetic_order": "none"}, "notes_on_the_results": {"notes": ["Every transition is moved up by 1.04 eV, which without the coupling would make the least direct gap 4.44 eV, as in HSE06. The coupling narrows r²SCAN's least direct gap by 0.42 eV, to 2.98 eV, which the shift makes 4.03 eV. It narrows r²SCAN's band gap by 0.43 eV, and the same change turns the 4.41 eV in HSE06 into 3.98 eV.", "Direct absorption that is under 1 per μm, but can still matter in a thick piece, begins at the least direct gap of 4.03 eV.", "The polarisations' onsets lie close together: their spread, from where one reaches 1 per μm to where all do, is 0.06 eV.", "Up to 11 eV, the mean ε₂, smoothed by 0.1 eV, has a peak of 5.0 at 9.8 eV.", "Without the coupling, by the same functional and shift, absorption would reach 1 per μm at 5.13 eV, which is 0.72 eV above its band gap of 4.41 eV; the spread between polarisations would be 0.54 eV; the index at 589 nm would be 1.87; the Abbe number would be 40.1; a film's efficiency would be 0.0%.", "The onsets share the error of HSE06's gap. In our tests on crystals other than halides to which it gave 4 to 6 eV, HSE06 missed 14 measured band gaps by 0.4 eV on average, nearly always too narrow, and 28 edges of absorption by as much, either way."]}, "run_times": {"this_property": ["HSE06 single point with band energies (8 atoms, 75 k-points, bands at 2 k-points): 19 s on 16 vCPUs (Intel Xeon).", "r²SCAN+SOC single point with band energies (8 atoms, 75 k-points, with a search for the band edges over many further k-points): 37 s on 16 vCPUs (Intel Xeon).", "r²SCAN+SOC single point with independent-particle optics (8 atoms, 147 k-points, 18,375-point k-mesh for the optics, 98 empty bands): 17 min on 32 vCPUs (Intel Xeon).", "r²SCAN single point with independent-particle optics (8 atoms, 147 k-points, 18,375-point k-mesh for the optics, 49 empty bands): 3.0 min on 16 vCPUs (Intel Xeon).", "r²SCAN single point with independent-particle optics (8 atoms, 128 k-points, 49 empty bands, k·p interpolation between the k-points): 93 s on 4 vCPUs (Intel Xeon).", "Together these used 10 vCPU-hours."]}}